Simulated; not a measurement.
{"material": "amorphous Zn₀.₉Hf₀.₁O₁.₁ on GaN", "family": "amorphous insulators on GaN and silicon carbide", "design": {"channel": "GaN", "host": "Zn", "guest": "Hf", "share": 0.1, "nitrogen": 0}, "what": "one periodic stack of amorphous Zn₀.₉Hf₀.₁O₁.₁ and GaN(0001), with two interfaces", "formula": "Ga120Hf7Zn60H18N120O83", "method": "Quenched from the melt with the learned potential PET-MAD, and partly relaxed in r²SCAN with the channel's inner planes held. The barriers use this stack's line-up, HSE06 edges for the channel, and dielectric-dependent PBE0 edges for the vibrating glass. The channel is two mirrored halves, whose backs are capped with hydrogen and face each other across a gap.", "check_against_measurements": {"summary": "Barriers for holes were compared with 18 photoemission values from three groups, mostly of simple oxides on GaN. A change of insulator within one group's values was 0.63 eV off, against 1.03 eV for predicting no change, but among the metal oxides alone it was hardly better than predicting no change. Barriers for electrons failed the same check (1.6 eV off, no better than no change), and oxynitrides, the interface's own dipole and the other properties are unchecked.", "properties": {"barrier for holes": {"bar": "missed, with an error in a change of 0.63 eV, where 0.5 was allowed and predicting no change gives 1.03", "least_change_taken_as_resolved": "0.65 eV"}}, "failed": {"barrier for electrons": "an error in a change of 1.63 eV, against a bar of 0.50 and 1.60 for predicting no change"}}, "known_limit": "Against 12 measured cases on GaN and SiC, ten of this method's conduction edges were within about 0.8 eV, as often high as low. MgO's was about 3 eV too low, and that of an oxide of Al and Ti 1.5 eV too high. So a change in the barrier for electrons between insulators was no better than predicting none.", "caveats": ["By our own rule, a cell is partly crystallised if its cations' strongest Bragg peak is over half a perfect crystal's. Glassy ones have 0.15 to 0.4 of it, and some lie between.", "The hybrid's gaps of these glasses can miss those of real films by about 2 eV either way. Silica's is 9.9 eV against a measured 8.9 (Afanas'ev and Stesmans, 2000), and MgO's barriers on GaN are 2.3 eV for holes and 0.1 for electrons, against a measured 1.2 and 2.8 (Supardan and colleagues, 2019)."], "against_photoemission": "This very pair wasn't compared. In the check's ZnO on GaN, the barrier for holes is 0.71 eV below one group's measured value. This design may miss by another amount.", "quench_ps": 13.8, "partly_crystallised": false, "strongest_bragg_peak_of_the_cations": 0.442, "barriers_ev": {"electrons": -0.679, "holes": 0.904}, "r2scan_gap_at_one_k_point_ev": 1.937, "largest_force_left_ev_angstrom": 0.089, "structure_from_learned_potential": {"lattice_angstrom": [[9.567, 5.524, 0.0], [-9.567, 5.524, 0.0], [0.0, 0.0, 50.201]], "sites_fractional": [["Ga", 0.0006, 0.5026, 0.5589], ["Ga", 0.1672, 0.8367, 0.5589], ["Ga", 0.9984, 0.0003, 0.5579], ["Ga", 0.166, 0.3362, 0.5573], ["Ga", 0.3379, 0.674, 0.5582], ["Ga", 0.3318, 0.1691, 0.5581], ["Ga", 0.5017, 0.503, 0.559], ["Ga", 0.6684, 0.8396, 0.5583], ["Ga", 0.5023, 0.0035, 0.559], ["Ga", 0.6658, 0.3373, 0.5604], ["Ga", 0.8324, 0.6673, 0.5604], ["Ga", 0.8362, 0.1734, 0.559], ["N", 0.1677, 0.6699, 0.5463], ["N", 0.334, 0.0024, 0.5463], ["N", 0.1652, 0.1682, 0.5455], ["N", 0.3355, 0.5042, 0.5461], ["N", 0.5022, 0.8388, 0.5453], ["N", 0.5004, 0.3359, 0.5462], ["N", 0.6683, 0.67, 0.5467], ["N", 0.8347, 0.0061, 0.5458], ["N", 0.6683, 0.1721, 0.5467], ["N", 0.8328, 0.5017, 0.5468], ["N", 0.9984, 0.8324, 0.5463], ["N", 0.0008, 0.3379, 0.5455], ["Ga", 0.1667, 0.667, 0.5074], ["Ga", 0.3335, 0.0001, 0.5074], ["Ga", 0.1665, 0.1666, 0.5069], ["Ga", 0.3341, 0.5008, 0.5072], ["Ga", 0.5004, 0.8342, 0.5069], ["Ga", 0.5006, 0.3338, 0.5074], ["Ga", 0.6673, 0.667, 0.5076], ["Ga", 0.8335, 0.001, 0.5071], ["Ga", 0.667, 0.1677, 0.5077], ["Ga", 0.833, 0.5001, 0.5077], ["Ga", 0.9995, 0.8326, 0.5074], ["Ga", 0.9997, 0.3338, 0.5069], ["N", 0.0, 0.5, 0.4944], ["N", 0.1667, 0.8333, 0.4944], ["N", 0.0, 0.0, 0.4944], ["N", 0.1667, 0.3333, 0.4944], ["N", 0.3333, 0.6667, 0.4944], ["N", 0.3333, 0.1667, 0.4944], ["N", 0.5, 0.5, 0.4944], ["N", 0.6667, 0.8333, 0.4944], ["N", 0.5, 0.0, 0.4944], ["N", 0.6667, 0.3333, 0.4944], ["N", 0.8333, 0.6667, 0.4944], ["N", 0.8333, 0.1667, 0.4944], ["Ga", 0.0, 0.5, 0.4554], ["Ga", 0.1667, 0.8333, 0.4554], ["Ga", 0.0, 0.0, 0.4554], ["Ga", 0.1667, 0.3333, 0.4554], ["Ga", 0.3333, 0.6667, 0.4554], ["Ga", 0.3333, 0.1667, 0.4554], ["Ga", 0.5, 0.5, 0.4554], ["Ga", 0.6667, 0.8333, 0.4554], ["Ga", 0.5, 0.0, 0.4554], ["Ga", 0.6667, 0.3333, 0.4554], ["Ga", 0.8333, 0.6667, 0.4554], ["Ga", 0.8333, 0.1667, 0.4554], ["N", 0.1667, 0.6667, 0.4427], ["N", 0.3333, 1.0, 0.4427], ["N", 0.1667, 0.1667, 0.4427], ["N", 0.3333, 0.5, 0.4427], ["N", 0.5, 0.8333, 0.4427], ["N", 0.5, 0.3333, 0.4427], ["N", 0.6667, 0.6667, 0.4427], ["N", 0.8333, 1.0, 0.4427], ["N", 0.6667, 0.1667, 0.4427], ["N", 0.8333, 0.5, 0.4427], ["N", 0.0, 0.8333, 0.4427], ["N", 1.0, 0.3333, 0.4427], ["Ga", 0.1667, 0.6667, 0.4037], ["Ga", 0.3333, 1.0, 0.4037], ["Ga", 0.1667, 0.1667, 0.4037], ["Ga", 0.3333, 0.5, 0.4037], ["Ga", 0.5, 0.8333, 0.4037], ["Ga", 0.5, 0.3333, 0.4037], ["Ga", 0.6667, 0.6667, 0.4037], ["Ga", 0.8333, 1.0, 0.4037], ["Ga", 0.6667, 0.1667, 0.4037], ["Ga", 0.8333, 0.5, 0.4037], ["Ga", 0.0, 0.8333, 0.4037], ["Ga", 1.0, 0.3333, 0.4037], ["N", 0.0, 0.5, 0.391], ["N", 0.1667, 0.8333, 0.391], ["N", 0.0, 0.0, 0.391], ["N", 0.1667, 0.3333, 0.391], ["N", 0.3333, 0.6667, 0.391], ["N", 0.3333, 0.1667, 0.391], ["N", 0.5, 0.5, 0.391], ["N", 0.6667, 0.8333, 0.391], ["N", 0.5, 0.0, 0.391], ["N", 0.6667, 0.3333, 0.391], ["N", 0.8333, 0.6667, 0.391], ["N", 0.8333, 0.1667, 0.391], ["Ga", 0.0, 0.5, 0.352], ["Ga", 0.1667, 0.8333, 0.352], ["Ga", 0.0, 0.0, 0.352], ["Ga", 0.1667, 0.3333, 0.352], ["Ga", 0.3333, 0.6667, 0.352], ["Ga", 0.3333, 0.1667, 0.352], ["Ga", 0.5, 0.5, 0.352], ["Ga", 0.6667, 0.8333, 0.352], ["Ga", 0.5, 0.0, 0.352], ["Ga", 0.6667, 0.3333, 0.352], ["Ga", 0.8333, 0.6667, 0.352], ["Ga", 0.8333, 0.1667, 0.352], ["N", 0.1667, 0.6667, 0.3392], ["N", 0.3333, 1.0, 0.3392], ["N", 0.1667, 0.1667, 0.3392], ["N", 0.3333, 0.5, 0.3392], ["N", 0.5, 0.8333, 0.3392], ["N", 0.5, 0.3333, 0.3392], ["N", 0.6667, 0.6667, 0.3392], ["N", 0.8333, 1.0, 0.3392], ["N", 0.6667, 0.1667, 0.3392], ["N", 0.8333, 0.5, 0.3392], ["N", 0.0, 0.8333, 0.3392], ["N", 1.0, 0.3333, 0.3392], ["H", 0.3333, 1.0, 0.3189], ["H", 0.1667, 0.1667, 0.3189], ["H", 0.3333, 0.5, 0.3189], ["H", 0.5, 0.8333, 0.3189], ["H", 0.6667, 0.6667, 0.3189], ["H", 0.6667, 0.1667, 0.3189], ["H", 0.8333, 0.5, 0.3189], ["H", 0.0, 0.8333, 0.3189], ["H", 1.0, 0.3333, 0.3189], ["Ga", 0.0003, 0.4991, 0.9992], ["Ga", 0.1602, 0.8331, 0.9993], ["Ga", 0.9937, 0.9997, 0.9978], ["Ga", 0.1615, 0.3288, 0.9995], ["Ga", 0.3323, 0.6638, 0.0008], ["Ga", 0.3295, 0.1672, 0.9999], ["Ga", 0.4963, 0.4974, 0.9994], ["Ga", 0.6628, 0.8307, 0.0012], ["Ga", 0.4943, 0.9949, 0.0015], ["Ga", 0.6637, 0.3302, 0.9993], ["Ga", 0.8276, 0.6609, 0.0003], ["Ga", 0.8307, 0.1681, 0.0002], ["N", 0.1642, 0.6675, 0.012], ["N", 0.3269, 0.9975, 0.0128], ["N", 0.1602, 0.1621, 0.0124], ["N", 0.3301, 0.4954, 0.0128], ["N", 0.4967, 0.83, 0.0139], ["N", 0.4993, 0.3332, 0.0125], ["N", 0.6626, 0.6629, 0.0128], ["N", 0.8298, 0.0004, 0.0125], ["N", 0.6625, 0.1646, 0.0128], ["N", 0.8321, 0.4961, 0.0123], ["N", 0.9939, 0.8321, 0.0119], ["N", 0.9973, 0.3335, 0.0128], ["Ga", 0.1662, 0.667, 0.0513], ["Ga", 0.3321, 0.9997, 0.0516], ["Ga", 0.1655, 0.1658, 0.0512], ["Ga", 0.3331, 0.4991, 0.0516], ["Ga", 0.4997, 0.8329, 0.0522], ["Ga", 0.5002, 0.3335, 0.0514], ["Ga", 0.666, 0.6658, 0.0517], ["Ga", 0.8337, 0.0004, 0.0514], ["Ga", 0.6665, 0.1668, 0.0517], ["Ga", 0.8334, 0.4992, 0.0514], ["Ga", 0.9995, 0.8338, 0.0511], ["Ga", 0.0, 0.3336, 0.0516], ["N", 0.0, 0.5, 0.0645], ["N", 0.1667, 0.8333, 0.0645], ["N", 0.0, 0.0, 0.0645], ["N", 0.1667, 0.3333, 0.0645], ["N", 0.3333, 0.6667, 0.0645], ["N", 0.3333, 0.1667, 0.0645], ["N", 0.5, 0.5, 0.0645], ["N", 0.6667, 0.8333, 0.0645], ["N", 0.5, 0.0, 0.0645], ["N", 0.6667, 0.3333, 0.0645], ["N", 0.8333, 0.6667, 0.0645], ["N", 0.8333, 0.1667, 0.0645], ["Ga", 0.0, 0.5, 0.1035], ["Ga", 0.1667, 0.8333, 0.1035], ["Ga", 0.0, 0.0, 0.1035], ["Ga", 0.1667, 0.3333, 0.1035], ["Ga", 0.3333, 0.6667, 0.1035], ["Ga", 0.3333, 0.1667, 0.1035], ["Ga", 0.5, 0.5, 0.1035], ["Ga", 0.6667, 0.8333, 0.1035], ["Ga", 0.5, 0.0, 0.1035], ["Ga", 0.6667, 0.3333, 0.1035], ["Ga", 0.8333, 0.6667, 0.1035], ["Ga", 0.8333, 0.1667, 0.1035], ["N", 0.1667, 0.6667, 0.1162], ["N", 0.3333, 1.0, 0.1162], ["N", 0.1667, 0.1667, 0.1162], ["N", 0.3333, 0.5, 0.1162], ["N", 0.5, 0.8333, 0.1162], ["N", 0.5, 0.3333, 0.1162], ["N", 0.6667, 0.6667, 0.1162], ["N", 0.8333, 1.0, 0.1162], ["N", 0.6667, 0.1667, 0.1162], ["N", 0.8333, 0.5, 0.1162], ["N", 0.0, 0.8333, 0.1162], ["N", 1.0, 0.3333, 0.1162], ["Ga", 0.1667, 0.6667, 0.1552], ["Ga", 0.3333, 1.0, 0.1552], ["Ga", 0.1667, 0.1667, 0.1552], ["Ga", 0.3333, 0.5, 0.1552], ["Ga", 0.5, 0.8333, 0.1552], ["Ga", 0.5, 0.3333, 0.1552], ["Ga", 0.6667, 0.6667, 0.1552], ["Ga", 0.8333, 1.0, 0.1552], ["Ga", 0.6667, 0.1667, 0.1552], ["Ga", 0.8333, 0.5, 0.1552], ["Ga", 0.0, 0.8333, 0.1552], ["Ga", 1.0, 0.3333, 0.1552], ["N", 0.0, 0.5, 0.168], ["N", 0.1667, 0.8333, 0.168], ["N", 0.0, 0.0, 0.168], ["N", 0.1667, 0.3333, 0.168], ["N", 0.3333, 0.6667, 0.168], ["N", 0.3333, 0.1667, 0.168], ["N", 0.5, 0.5, 0.168], ["N", 0.6667, 0.8333, 0.168], ["N", 0.5, 0.0, 0.168], ["N", 0.6667, 0.3333, 0.168], ["N", 0.8333, 0.6667, 0.168], ["N", 0.8333, 0.1667, 0.168], ["Ga", 0.0, 0.5, 0.2069], ["Ga", 0.1667, 0.8333, 0.2069], ["Ga", 0.0, 0.0, 0.2069], ["Ga", 0.1667, 0.3333, 0.2069], ["Ga", 0.3333, 0.6667, 0.2069], ["Ga", 0.3333, 0.1667, 0.2069], ["Ga", 0.5, 0.5, 0.2069], ["Ga", 0.6667, 0.8333, 0.2069], ["Ga", 0.5, 0.0, 0.2069], ["Ga", 0.6667, 0.3333, 0.2069], ["Ga", 0.8333, 0.6667, 0.2069], ["Ga", 0.8333, 0.1667, 0.2069], ["N", 0.1667, 0.6667, 0.2197], ["N", 0.3333, 1.0, 0.2197], ["N", 0.1667, 0.1667, 0.2197], ["N", 0.3333, 0.5, 0.2197], ["N", 0.5, 0.8333, 0.2197], ["N", 0.5, 0.3333, 0.2197], ["N", 0.6667, 0.6667, 0.2197], ["N", 0.8333, 1.0, 0.2197], ["N", 0.6667, 0.1667, 0.2197], ["N", 0.8333, 0.5, 0.2197], ["N", 0.0, 0.8333, 0.2197], ["N", 1.0, 0.3333, 0.2197], ["H", 0.3333, 1.0, 0.24], ["H", 0.1667, 0.1667, 0.24], ["H", 0.3333, 0.5, 0.24], ["H", 0.5, 0.8333, 0.24], ["H", 0.6667, 0.6667, 0.24], ["H", 0.6667, 0.1667, 0.24], ["H", 0.8333, 0.5, 0.24], ["H", 0.0, 0.8333, 0.24], ["H", 1.0, 0.3333, 0.24], ["O", 0.3808, 0.0263, 0.6413], ["O", 0.0272, 0.4478, 0.8589], ["Zn", 0.0464, 0.5171, 0.7727], ["O", 0.4987, 0.4994, 0.5963], ["Hf", 0.5216, 0.0425, 0.6691], ["Zn", 0.8045, 0.9983, 0.9477], ["Hf", 0.6703, 0.5164, 0.6282], ["O", 0.8028, 0.8389, 0.6896], ["O", 0.3174, 0.5052, 0.637], ["Zn", 0.6196, 0.0417, 0.7789], ["O", 0.6522, 0.1206, 0.7424], ["Zn", 0.256, 0.9931, 0.7131], ["O", 0.5581, 0.1296, 0.8054], ["Zn", 0.8402, 0.267, 0.7328], ["O", 0.2607, 0.4204, 0.7316], ["Zn", 0.8354, 0.1459, 0.6671], ["O", 0.0971, 0.9811, 0.6947], ["O", 0.2029, 0.4773, 0.9166], ["O", 0.4825, 0.3365, 0.6363], ["Zn", 0.6378, 0.6642, 0.9441], ["Zn", 0.3938, 0.9593, 0.8101], ["O", 0.9887, 0.9054, 0.793], ["Zn", 0.7157, 0.7959, 0.7232], ["Zn", 0.7389, 0.0861, 0.8889], ["O", 0.9611, 0.981, 0.961], ["O", 0.8255, 0.0071, 0.6385], ["O", 0.6694, 0.8502, 0.5946], ["Zn", 0.8348, 0.4906, 0.9464], ["O", 0.4776, 0.1344, 0.9219], ["O", 0.1643, 0.6336, 0.7401], ["O", 0.8448, 0.5033, 0.6387], ["O", 0.8313, 0.6571, 0.5978], ["Zn", 0.1574, 0.0018, 0.6146], ["Zn", 0.3154, 0.2882, 0.7275], ["O", 0.7888, 0.7398, 0.9163], ["Zn", 0.5569, 0.9419, 0.7219], ["O", 0.5092, 0.0116, 0.5959], ["O", 0.9956, 0.8244, 0.6405], ["O", 0.8923, 0.2609, 0.9023], ["Zn", 0.3154, 0.4811, 0.9476], ["O", 0.668, 0.3279, 0.9616], ["Zn", 0.9756, 0.7121, 0.7399], ["Zn", 0.1841, 0.5267, 0.6109], ["Zn", 0.9846, 0.1449, 0.6136], ["O", 0.5512, 0.4039, 0.9093], ["O", 0.6534, 0.8234, 0.9644], ["Zn", 0.6794, 0.0189, 0.614], ["O", 0.8479, 0.19, 0.5962], ["Zn", 0.6432, 0.1449, 0.9463], ["Zn", 0.2263, 0.3875, 0.7711], ["Zn", 0.0642, 0.5654, 0.7049], ["Zn", 0.1466, 0.1298, 0.6704], ["O", 0.768, 0.0022, 0.7918], ["O", 0.156, 0.1673, 0.6341], ["O", 0.0084, 0.506, 0.9609], ["Zn", 0.5468, 0.2112, 0.7324], ["Zn", 0.7054, 0.9412, 0.8267], ["Zn", 0.8254, 0.8694, 0.7753], ["O", 0.2258, 0.5672, 0.6901], ["Zn", 0.3259, 0.6195, 0.7257], ["Zn", 0.9368, 0.1428, 0.7709], ["O", 0.1645, 0.3414, 0.5942], ["O", 0.6704, 0.0067, 0.6884], ["O", 0.1635, 0.8392, 0.5962], ["O", 0.1801, 0.6785, 0.6374], ["O", 0.3197, 0.7964, 0.9207], ["Zn", 0.6648, 0.7806, 0.8867], ["O", 0.4916, 0.8426, 0.6495], ["Zn", 0.3259, 0.6653, 0.659], ["Zn", 0.5505, 0.2397, 0.8891], ["Hf", 0.7219, 0.562, 0.8955], ["O", 0.0056, 0.5073, 0.5961], ["O", 0.1513, 0.3284, 0.9634], ["O", 0.1468, 0.8345, 0.9608], ["O", 0.1314, 0.1938, 0.7718], ["O", 0.3366, 0.1715, 0.9637], ["Zn", 0.6278, 0.2936, 0.8246], ["Zn", 0.9502, 0.8015, 0.678], ["O", 0.3323, 0.6572, 0.9641], ["O", 0.2135, 0.8303, 0.8194], ["O", 0.0082, 0.193, 0.6857], ["O", 0.3503, 0.6899, 0.595], ["Zn", 0.4708, 0.8776, 0.8571], ["Zn", 0.8307, 0.8442, 0.6164], ["Zn", 0.9486, 0.027, 0.7081], ["Zn", 0.4764, 0.3305, 0.675], ["Zn", 0.0227, 0.7648, 0.8043], ["O", 0.4239, 0.8756, 0.7732], ["Zn", 0.2656, 0.8237, 0.754], ["O", 0.7053, 0.9357, 0.8641], ["O", 0.8296, 0.1772, 0.9629], ["Zn", 0.486, 0.1691, 0.6132], ["O", 0.398, 0.949, 0.7023], ["Zn", 0.1714, 0.3724, 0.6938], ["O", 0.5791, 0.2382, 0.6898], ["Zn", 0.4482, 0.9636, 0.905], ["O", 0.9403, 0.6173, 0.773], ["O", 0.5447, 0.0611, 0.8733], ["O", 0.4901, 0.4932, 0.9615], ["O", 0.7229, 0.6888, 0.7559], ["O", 0.6989, 0.1716, 0.6439], ["Hf", 0.7541, 0.4446, 0.6972], ["O", 0.6577, 0.342, 0.5978], ["O", 0.6589, 0.9974, 0.9231], ["Zn", 0.7583, 0.5778, 0.8345], ["O", 0.3031, 0.295, 0.6876], ["O", 0.4834, 0.9826, 0.9651], ["Zn", 0.4917, 0.3192, 0.9447], ["Zn", 0.1799, 0.6778, 0.9474], ["Zn", 0.3355, 0.6518, 0.8987], ["O", 0.664, 0.4587, 0.8055], ["O", 0.358, 0.156, 0.7378], ["O", 0.6605, 0.6914, 0.6363], ["Zn", 0.9998, 0.3293, 0.9447], ["O", 0.6607, 0.507, 0.6714], ["Zn", 0.6771, 0.8509, 0.6629], ["O", 0.5016, 0.8448, 0.8212], ["O", 0.6843, 0.3679, 0.8619], ["O", 0.1659, 0.5672, 0.8042], ["Zn", 0.082, 0.388, 0.8891], ["O", 0.2986, 0.7054, 0.8641], ["O", 0.992, 0.9905, 0.5945], ["Hf", 0.0118, 0.6722, 0.6211], ["O", 0.8601, 0.9855, 0.7417], ["Zn", 0.5373, 0.6358, 0.7618], ["Zn", 0.7334, 0.5124, 0.7704], ["O", 0.1419, 0.8907, 0.7456], ["O", 0.9603, 0.3241, 0.7624], ["Hf", 0.1317, 0.632, 0.8386], ["O", 0.3234, 0.1746, 0.5948], ["O", 0.5168, 0.6901, 0.9125], ["O", 0.8926, 0.3758, 0.7006], ["Zn", 0.5098, 0.684, 0.6126], ["O", 0.6869, 0.419, 0.7346], ["O", 0.8674, 0.5199, 0.9077], ["Zn", 0.3283, 0.0059, 0.95], ["Zn", 0.9577, 0.8182, 0.9478], ["Hf", 0.3206, 0.3462, 0.6183], ["O", 0.3836, 0.553, 0.782], ["Zn", 0.8562, 0.3916, 0.879], ["Zn", 0.4936, 0.8218, 0.9443], ["O", 0.5226, 0.7522, 0.7301], ["O", 0.6992, 0.6489, 0.8627], ["Zn", 0.811, 0.3288, 0.6166], ["O", 0.954, 0.6385, 0.8351], ["Zn", 0.3683, 0.7032, 0.7975], ["Zn", 0.1343, 0.0277, 0.7685], ["O", 0.8163, 0.6434, 0.9633], ["O", 0.9349, 0.6482, 0.703], ["Zn", 0.3468, 0.8562, 0.6173]]}, "structure_after_r2scan": {"lattice_angstrom": [[9.567, 5.524, 0.0], [-9.567, 5.524, 0.0], [0.0, 0.0, 50.201]], "sites_fractional": [["Ga", 0.0039, 0.5013, 0.5589], ["Ga", 0.1702, 0.8351, 0.5589], ["Ga", 0.0008, 0.9984, 0.5578], ["Ga", 0.1686, 0.3342, 0.5576], ["Ga", 0.3409, 0.6726, 0.5585], ["Ga", 0.3351, 0.1672, 0.5585], ["Ga", 0.504, 0.5009, 0.559], ["Ga", 0.6709, 0.8382, 0.5587], ["Ga", 0.5051, 0.0018, 0.5596], ["Ga", 0.6684, 0.3354, 0.561], ["Ga", 0.8353, 0.6654, 0.5607], ["Ga", 0.8387, 0.1718, 0.5594], ["N", 0.1709, 0.6688, 0.5464], ["N", 0.3371, 0.0011, 0.5465], ["N", 0.1683, 0.1666, 0.5458], ["N", 0.3377, 0.5027, 0.5463], ["N", 0.505, 0.8376, 0.5456], ["N", 0.5033, 0.3343, 0.5465], ["N", 0.6709, 0.6688, 0.547], ["N", 0.8369, 0.0047, 0.546], ["N", 0.6706, 0.1707, 0.5471], ["N", 0.8351, 0.4998, 0.5471], ["N", 0.0009, 0.8305, 0.5464], ["N", 0.0034, 0.3362, 0.5457], ["Ga", 0.1672, 0.667, 0.5074], ["Ga", 0.334, 1.0, 0.5075], ["Ga", 0.1669, 0.1666, 0.507], ["Ga", 0.3342, 0.5007, 0.5073], ["Ga", 0.5007, 0.8343, 0.5071], ["Ga", 0.5009, 0.3335, 0.5075], ["Ga", 0.6677, 0.6671, 0.5077], ["Ga", 0.8336, 0.0009, 0.5072], ["Ga", 0.6672, 0.1675, 0.5079], ["Ga", 0.8331, 0.4999, 0.5079], ["Ga", 0.9997, 0.8322, 0.5074], ["Ga", 0.0, 0.3336, 0.5071], ["N", 0.0, 0.5, 0.4944], ["N", 0.1667, 0.8333, 0.4944], ["N", 0.0, 0.0, 0.4944], ["N", 0.1667, 0.3333, 0.4944], ["N", 0.3333, 0.6667, 0.4944], ["N", 0.3333, 0.1667, 0.4944], ["N", 0.5, 0.5, 0.4944], ["N", 0.6667, 0.8333, 0.4944], ["N", 0.5, 0.0, 0.4944], ["N", 0.6667, 0.3333, 0.4944], ["N", 0.8333, 0.6667, 0.4944], ["N", 0.8333, 0.1667, 0.4944], ["Ga", 0.0, 0.5, 0.4554], ["Ga", 0.1667, 0.8333, 0.4554], ["Ga", 0.0, 0.0, 0.4554], ["Ga", 0.1667, 0.3333, 0.4554], ["Ga", 0.3333, 0.6667, 0.4554], ["Ga", 0.3333, 0.1667, 0.4554], ["Ga", 0.5, 0.5, 0.4554], ["Ga", 0.6667, 0.8333, 0.4554], ["Ga", 0.5, 0.0, 0.4554], ["Ga", 0.6667, 0.3333, 0.4554], ["Ga", 0.8333, 0.6667, 0.4554], ["Ga", 0.8333, 0.1667, 0.4554], ["N", 0.1667, 0.6667, 0.4427], ["N", 0.3333, 1.0, 0.4427], ["N", 0.1667, 0.1667, 0.4427], ["N", 0.3333, 0.5, 0.4427], ["N", 0.5, 0.8333, 0.4427], ["N", 0.5, 0.3333, 0.4427], ["N", 0.6667, 0.6667, 0.4427], ["N", 0.8333, 1.0, 0.4427], ["N", 0.6667, 0.1667, 0.4427], ["N", 0.8333, 0.5, 0.4427], ["N", 0.0, 0.8333, 0.4427], ["N", 1.0, 0.3333, 0.4427], ["Ga", 0.1667, 0.6667, 0.4037], ["Ga", 0.3333, 1.0, 0.4037], ["Ga", 0.1667, 0.1667, 0.4037], ["Ga", 0.3333, 0.5, 0.4037], ["Ga", 0.5, 0.8333, 0.4037], ["Ga", 0.5, 0.3333, 0.4037], ["Ga", 0.6667, 0.6667, 0.4037], ["Ga", 0.8333, 1.0, 0.4037], ["Ga", 0.6667, 0.1667, 0.4037], ["Ga", 0.8333, 0.5, 0.4037], ["Ga", 0.0, 0.8333, 0.4037], ["Ga", 1.0, 0.3333, 0.4037], ["N", 0.0, 0.5, 0.391], ["N", 0.1667, 0.8333, 0.391], ["N", 0.0, 0.0, 0.391], ["N", 0.1667, 0.3333, 0.391], ["N", 0.3333, 0.6667, 0.391], ["N", 0.3333, 0.1667, 0.391], ["N", 0.5, 0.5, 0.391], ["N", 0.6667, 0.8333, 0.391], ["N", 0.5, 0.0, 0.391], ["N", 0.6667, 0.3333, 0.391], ["N", 0.8333, 0.6667, 0.391], ["N", 0.8333, 0.1667, 0.391], ["Ga", 0.0, 0.5, 0.352], ["Ga", 0.1667, 0.8333, 0.352], ["Ga", 0.0, 0.0, 0.352], ["Ga", 0.1667, 0.3333, 0.352], ["Ga", 0.3333, 0.6667, 0.352], ["Ga", 0.3333, 0.1667, 0.352], ["Ga", 0.5, 0.5, 0.352], ["Ga", 0.6667, 0.8333, 0.352], ["Ga", 0.5, 0.0, 0.352], ["Ga", 0.6667, 0.3333, 0.352], ["Ga", 0.8333, 0.6667, 0.352], ["Ga", 0.8333, 0.1667, 0.352], ["N", 0.1667, 0.6667, 0.3392], ["N", 0.3333, 1.0, 0.3392], ["N", 0.1667, 0.1667, 0.3392], ["N", 0.3333, 0.5, 0.3392], ["N", 0.5, 0.8333, 0.3392], ["N", 0.5, 0.3333, 0.3392], ["N", 0.6667, 0.6667, 0.3392], ["N", 0.8333, 1.0, 0.3392], ["N", 0.6667, 0.1667, 0.3392], ["N", 0.8333, 0.5, 0.3392], ["N", 0.0, 0.8333, 0.3392], ["N", 1.0, 0.3333, 0.3392], ["H", 0.3333, 1.0, 0.3189], ["H", 0.1667, 0.1667, 0.3189], ["H", 0.3333, 0.5, 0.3189], ["H", 0.5, 0.8333, 0.3189], ["H", 0.6667, 0.6667, 0.3189], ["H", 0.6667, 0.1667, 0.3189], ["H", 0.8333, 0.5, 0.3189], ["H", 0.0, 0.8333, 0.3189], ["H", 1.0, 0.3333, 0.3189], ["Ga", 0.0015, 0.4999, 0.9989], ["Ga", 0.161, 0.8339, 0.999], ["Ga", 0.9941, 0.9994, 0.9979], ["Ga", 0.161, 0.3297, 0.9987], ["Ga", 0.3327, 0.6636, 0.0005], ["Ga", 0.3305, 0.1677, 0.9995], ["Ga", 0.4971, 0.4983, 0.9991], ["Ga", 0.6632, 0.8307, 0.0013], ["Ga", 0.4947, 0.9952, 0.0015], ["Ga", 0.6646, 0.331, 0.9995], ["Ga", 0.8281, 0.6618, 0.0004], ["Ga", 0.8307, 0.1681, 0.0011], ["N", 0.1653, 0.6684, 0.0118], ["N", 0.3275, 0.9982, 0.0126], ["N", 0.1613, 0.1636, 0.0119], ["N", 0.3301, 0.4952, 0.0125], ["N", 0.4969, 0.83, 0.0137], ["N", 0.4997, 0.3338, 0.0123], ["N", 0.6629, 0.6632, 0.0129], ["N", 0.8304, 0.0001, 0.0127], ["N", 0.6621, 0.1648, 0.013], ["N", 0.8333, 0.4969, 0.0122], ["N", 0.995, 0.8325, 0.0119], ["N", 0.9983, 0.3345, 0.0128], ["Ga", 0.1664, 0.6671, 0.0512], ["Ga", 0.3321, 0.9998, 0.0515], ["Ga", 0.1656, 0.1662, 0.051], ["Ga", 0.333, 0.4989, 0.0513], ["Ga", 0.4996, 0.8328, 0.0521], ["Ga", 0.5001, 0.3336, 0.0513], ["Ga", 0.6658, 0.6657, 0.0517], ["Ga", 0.8336, 0.0002, 0.0516], ["Ga", 0.6662, 0.1668, 0.0518], ["Ga", 0.8336, 0.4993, 0.0513], ["Ga", 0.9997, 0.8339, 0.0511], ["Ga", 0.0005, 0.3341, 0.0516], ["N", 0.0, 0.5, 0.0645], ["N", 0.1667, 0.8333, 0.0645], ["N", 0.0, 0.0, 0.0645], ["N", 0.1667, 0.3333, 0.0645], ["N", 0.3333, 0.6667, 0.0645], ["N", 0.3333, 0.1667, 0.0645], ["N", 0.5, 0.5, 0.0645], ["N", 0.6667, 0.8333, 0.0645], ["N", 0.5, 0.0, 0.0645], ["N", 0.6667, 0.3333, 0.0645], ["N", 0.8333, 0.6667, 0.0645], ["N", 0.8333, 0.1667, 0.0645], ["Ga", 0.0, 0.5, 0.1035], ["Ga", 0.1667, 0.8333, 0.1035], ["Ga", 0.0, 0.0, 0.1035], ["Ga", 0.1667, 0.3333, 0.1035], ["Ga", 0.3333, 0.6667, 0.1035], ["Ga", 0.3333, 0.1667, 0.1035], ["Ga", 0.5, 0.5, 0.1035], ["Ga", 0.6667, 0.8333, 0.1035], ["Ga", 0.5, 0.0, 0.1035], ["Ga", 0.6667, 0.3333, 0.1035], ["Ga", 0.8333, 0.6667, 0.1035], ["Ga", 0.8333, 0.1667, 0.1035], ["N", 0.1667, 0.6667, 0.1162], ["N", 0.3333, 1.0, 0.1162], ["N", 0.1667, 0.1667, 0.1162], ["N", 0.3333, 0.5, 0.1162], ["N", 0.5, 0.8333, 0.1162], ["N", 0.5, 0.3333, 0.1162], ["N", 0.6667, 0.6667, 0.1162], ["N", 0.8333, 1.0, 0.1162], ["N", 0.6667, 0.1667, 0.1162], ["N", 0.8333, 0.5, 0.1162], ["N", 0.0, 0.8333, 0.1162], ["N", 1.0, 0.3333, 0.1162], ["Ga", 0.1667, 0.6667, 0.1552], ["Ga", 0.3333, 1.0, 0.1552], ["Ga", 0.1667, 0.1667, 0.1552], ["Ga", 0.3333, 0.5, 0.1552], ["Ga", 0.5, 0.8333, 0.1552], ["Ga", 0.5, 0.3333, 0.1552], ["Ga", 0.6667, 0.6667, 0.1552], ["Ga", 0.8333, 1.0, 0.1552], ["Ga", 0.6667, 0.1667, 0.1552], ["Ga", 0.8333, 0.5, 0.1552], ["Ga", 0.0, 0.8333, 0.1552], ["Ga", 1.0, 0.3333, 0.1552], ["N", 0.0, 0.5, 0.168], ["N", 0.1667, 0.8333, 0.168], ["N", 0.0, 0.0, 0.168], ["N", 0.1667, 0.3333, 0.168], ["N", 0.3333, 0.6667, 0.168], ["N", 0.3333, 0.1667, 0.168], ["N", 0.5, 0.5, 0.168], ["N", 0.6667, 0.8333, 0.168], ["N", 0.5, 0.0, 0.168], ["N", 0.6667, 0.3333, 0.168], ["N", 0.8333, 0.6667, 0.168], ["N", 0.8333, 0.1667, 0.168], ["Ga", 0.0, 0.5, 0.2069], ["Ga", 0.1667, 0.8333, 0.2069], ["Ga", 0.0, 0.0, 0.2069], ["Ga", 0.1667, 0.3333, 0.2069], ["Ga", 0.3333, 0.6667, 0.2069], ["Ga", 0.3333, 0.1667, 0.2069], ["Ga", 0.5, 0.5, 0.2069], ["Ga", 0.6667, 0.8333, 0.2069], ["Ga", 0.5, 0.0, 0.2069], ["Ga", 0.6667, 0.3333, 0.2069], ["Ga", 0.8333, 0.6667, 0.2069], ["Ga", 0.8333, 0.1667, 0.2069], ["N", 0.1667, 0.6667, 0.2197], ["N", 0.3333, 1.0, 0.2197], ["N", 0.1667, 0.1667, 0.2197], ["N", 0.3333, 0.5, 0.2197], ["N", 0.5, 0.8333, 0.2197], ["N", 0.5, 0.3333, 0.2197], ["N", 0.6667, 0.6667, 0.2197], ["N", 0.8333, 1.0, 0.2197], ["N", 0.6667, 0.1667, 0.2197], ["N", 0.8333, 0.5, 0.2197], ["N", 0.0, 0.8333, 0.2197], ["N", 1.0, 0.3333, 0.2197], ["H", 0.3333, 1.0, 0.24], ["H", 0.1667, 0.1667, 0.24], ["H", 0.3333, 0.5, 0.24], ["H", 0.5, 0.8333, 0.24], ["H", 0.6667, 0.6667, 0.24], ["H", 0.6667, 0.1667, 0.24], ["H", 0.8333, 0.5, 0.24], ["H", 0.0, 0.8333, 0.24], ["H", 1.0, 0.3333, 0.24], ["O", 0.4013, 0.0226, 0.6439], ["O", 0.0517, 0.4712, 0.861], ["Zn", 0.0873, 0.5471, 0.7736], ["O", 0.5027, 0.4939, 0.5964], ["Hf", 0.5356, 0.0328, 0.6726], ["Zn", 0.8075, 0.9998, 0.9482], ["Hf", 0.6792, 0.5105, 0.6293], ["O", 0.8139, 0.8259, 0.6901], ["O", 0.3232, 0.4976, 0.6373], ["Zn", 0.6433, 0.0408, 0.7829], ["O", 0.6945, 0.1361, 0.7464], ["Zn", 0.2757, 0.0137, 0.7126], ["O", 0.576, 0.1326, 0.8078], ["Zn", 0.88, 0.2875, 0.7368], ["O", 0.3038, 0.4407, 0.7305], ["Zn", 0.8544, 0.1457, 0.6675], ["O", 0.1051, 0.9764, 0.6955], ["O", 0.2589, 0.4848, 0.9108], ["O", 0.4893, 0.3335, 0.6378], ["Zn", 0.6452, 0.6677, 0.9433], ["Zn", 0.3979, 0.9745, 0.8057], ["O", 0.0097, 0.9176, 0.7896], ["Zn", 0.7218, 0.7449, 0.7214], ["Zn", 0.7657, 0.0999, 0.8897], ["O", 0.9633, 0.9813, 0.9612], ["O", 0.8371, 0.0011, 0.6392], ["O", 0.6747, 0.847, 0.5952], ["Zn", 0.8382, 0.4952, 0.947], ["O", 0.4822, 0.1338, 0.9208], ["O", 0.1936, 0.6475, 0.7385], ["O", 0.8557, 0.4992, 0.6392], ["O", 0.838, 0.654, 0.5983], ["Zn", 0.1582, 0.9964, 0.6142], ["Zn", 0.3311, 0.2873, 0.7318], ["O", 0.8084, 0.746, 0.9162], ["Zn", 0.6693, 0.9668, 0.7275], ["O", 0.5144, 0.007, 0.5966], ["O", 0.0056, 0.8212, 0.6404], ["O", 0.9194, 0.2774, 0.9047], ["Zn", 0.3183, 0.48, 0.9465], ["O", 0.6711, 0.3295, 0.9619], ["Zn", 0.0311, 0.7185, 0.7389], ["Zn", 0.191, 0.5209, 0.6109], ["Zn", 0.9916, 0.1421, 0.6138], ["O", 0.5662, 0.4118, 0.9099], ["O", 0.6557, 0.824, 0.9645], ["Zn", 0.6861, 0.0146, 0.6155], ["O", 0.852, 0.1852, 0.5967], ["Zn", 0.6461, 0.1479, 0.9469], ["Zn", 0.2249, 0.4006, 0.7673], ["Zn", 0.0868, 0.5645, 0.7038], ["Zn", 0.1567, 0.1263, 0.6707], ["O", 0.805, 0.0174, 0.7931], ["O", 0.1637, 0.1616, 0.6345], ["O", 0.0122, 0.5084, 0.9606], ["Zn", 0.5743, 0.2062, 0.734], ["Zn", 0.7478, 0.9538, 0.8288], ["Zn", 0.8395, 0.8719, 0.7732], ["O", 0.2451, 0.5627, 0.6892], ["Zn", 0.3573, 0.6345, 0.7225], ["Zn", 0.9688, 0.1455, 0.7712], ["O", 0.1695, 0.3353, 0.5946], ["O", 0.6938, 0.0076, 0.6898], ["O", 0.1703, 0.8367, 0.5963], ["O", 0.1907, 0.678, 0.6379], ["O", 0.3318, 0.8002, 0.9204], ["Zn", 0.7005, 0.804, 0.8862], ["O", 0.509, 0.8392, 0.6523], ["Zn", 0.3395, 0.6616, 0.6579], ["Zn", 0.5668, 0.2465, 0.8896], ["Hf", 0.7342, 0.5679, 0.8949], ["O", 0.0149, 0.5065, 0.5961], ["O", 0.1492, 0.334, 0.9624], ["O", 0.1496, 0.8363, 0.9604], ["O", 0.1625, 0.1992, 0.7632], ["O", 0.3414, 0.1718, 0.9633], ["Zn", 0.6499, 0.3016, 0.8259], ["Zn", 0.9685, 0.7962, 0.6781], ["O", 0.334, 0.6566, 0.9638], ["O", 0.2307, 0.8551, 0.821], ["O", 0.0253, 0.1925, 0.6868], ["O", 0.3572, 0.686, 0.5955], ["Zn", 0.4921, 0.9048, 0.8521], ["Zn", 0.8371, 0.8384, 0.6165], ["Zn", 0.9546, 0.017, 0.7079], ["Zn", 0.4911, 0.3223, 0.6768], ["Zn", 0.0431, 0.7793, 0.8035], ["O", 0.4461, 0.8866, 0.7745], ["Zn", 0.3412, 0.8565, 0.7428], ["O", 0.7769, 0.9701, 0.8655], ["O", 0.8282, 0.1755, 0.9641], ["Zn", 0.4921, 0.163, 0.6149], ["O", 0.407, 0.9453, 0.7055], ["Zn", 0.1986, 0.3693, 0.6948], ["O", 0.6004, 0.233, 0.6917], ["Zn", 0.4696, 0.9665, 0.9045], ["O", 0.9658, 0.6276, 0.7726], ["O", 0.5723, 0.0699, 0.8734], ["O", 0.4938, 0.496, 0.9613], ["O", 0.7291, 0.6831, 0.7573], ["O", 0.7121, 0.165, 0.6455], ["Hf", 0.7738, 0.4407, 0.6982], ["O", 0.6629, 0.3376, 0.5987], ["O", 0.6718, 0.0117, 0.923], ["Zn", 0.7769, 0.5907, 0.8341], ["O", 0.3157, 0.276, 0.6906], ["O", 0.4862, 0.9831, 0.965], ["Zn", 0.4954, 0.3225, 0.9444], ["Zn", 0.1863, 0.6837, 0.9471], ["Zn", 0.3678, 0.6692, 0.8963], ["O", 0.6908, 0.4644, 0.8057], ["O", 0.3896, 0.1625, 0.7396], ["O", 0.667, 0.6839, 0.6368], ["Zn", 0.99, 0.3228, 0.9443], ["O", 0.6743, 0.5002, 0.6728], ["Zn", 0.6905, 0.844, 0.6634], ["O", 0.5474, 0.8471, 0.8215], ["O", 0.7034, 0.3764, 0.8632], ["O", 0.193, 0.5942, 0.8062], ["Zn", 0.1067, 0.3973, 0.8898], ["O", 0.3255, 0.7361, 0.8636], ["O", 0.9958, 0.9873, 0.5944], ["Hf", 0.0217, 0.6683, 0.6212], ["O", 0.858, 0.9912, 0.7408], ["Zn", 0.5404, 0.6297, 0.7625], ["Zn", 0.7602, 0.5196, 0.7704], ["O", 0.1845, 0.8982, 0.7455], ["O", 0.0166, 0.3458, 0.7646], ["Hf", 0.1525, 0.6547, 0.8401], ["O", 0.331, 0.1692, 0.5954], ["O", 0.5492, 0.716, 0.9114], ["O", 0.9158, 0.3762, 0.7028], ["Zn", 0.5179, 0.6777, 0.6124], ["O", 0.7115, 0.421, 0.7355], ["O", 0.8793, 0.5284, 0.9087], ["Zn", 0.3324, 0.0065, 0.9487], ["Zn", 0.9594, 0.8191, 0.9466], ["Hf", 0.3284, 0.3404, 0.6185], ["O", 0.3882, 0.5499, 0.7833], ["Zn", 0.8797, 0.407, 0.8804], ["Zn", 0.4976, 0.8222, 0.9446], ["O", 0.552, 0.7559, 0.7308], ["O", 0.7154, 0.6589, 0.8623], ["Zn", 0.8152, 0.3212, 0.6176], ["O", 0.9738, 0.659, 0.8353], ["Zn", 0.3971, 0.7146, 0.7989], ["Zn", 0.1655, 0.0309, 0.7663], ["O", 0.8166, 0.6457, 0.9636], ["O", 0.9565, 0.646, 0.7028], ["Zn", 0.3537, 0.8555, 0.6181]]}, "definitions": "The barrier for holes is the channel's valence edge less the insulator's, and that for electrons is the insulator's conduction edge less the channel's. By our own rule, the glass's valence edge passes over one filled level for every 20 anions, which in oxides usually puts it 0.2 to 0.7 eV under the highest, and with nitrogen can put it further. Its conduction edge passes over up to as many empty levels that are spread over fewer than ten atoms.", "run_times": ["r²SCAN and HSE06 on the channel's crystal (4 atoms): 11 s on 16 vCPUs (Intel Xeon).", "melt, quench and vibrations of the glass with PET-MAD, 6 runs (134 atoms): 1,139 to 3,505 s each on 4 vCPUs (AMD EPYC, Intel Xeon).", "r²SCAN relaxation of the glass in the DFT code, 6 runs (134 atoms): 157 to 312 s each on 16 vCPUs (AMD EPYC, Intel Xeon).", "levels of the glass in the DFT code, once with HSE06 and twice with dielectric-dependent PBE0, 6 runs (134 atoms): 590 to 1,061 s each on 16 vCPUs (AMD EPYC, Intel Xeon).", "melt and quench of the insulator on the channel with PET-MAD, 10 runs (318 atoms): 1,080 to 5,037 s each on 16 vCPUs (AMD EPYC, Intel Xeon).", "r²SCAN relaxation of the stack in the DFT code, 10 runs (408 atoms): 407 to 1,133 s each on 16 vCPUs (AMD EPYC, Intel Xeon)."]}